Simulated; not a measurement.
{"formula": "Sr3Al2As4", "space_group": "C2/c", "property": "surface energy and band edges", "of": {"face": "(0 0 1)", "terminations": ["half a plane of Sr, with AlAs at 1.17 Å beneath it as cut", "half a plane of Sr, with AlAs at 1.17 Å beneath it as cut"]}, "method": {"name": "r²SCAN+rVV10 on a slab, with HSE06 for the band edges that are marked so", "program": "dft", "known_error": "In our tests on ten faces, ionisation energies were on average 0.4 eV off in HSE06 and 0.8 in r²SCAN, and up to 1.1 and 1.7 too low (MgO), and seven faces' affinities 0.3 and 0.4 eV off on average, and up to 0.9 and 1.2; the surface energy is untested."}, "notes": ["The band edges are the crystal's own, and leave out the face's states in the gap, which either side may hold.", "The cut leaves half of one plane on each side, and a face that ends in a whole plane can have very different values.", "The cut breaks 9.9 Sr–As (3.07 to 3.53 Å) and 2.8 Al–As (2.46 Å) bonds per nm², for the two new faces together.", "The slab's two sides end in the same planes, but their atoms may lie differently, so its energy and stress are their means, and any pair of numbers has one for each.", "The slab is bare and stoichiometric. A learned potential (PET-OMat) chose its cut and starting positions, from which r²SCAN+rVV10 relaxed it, with its middle held. A reconstruction may have been missed.", "The remaining notes are on the crystal's structure and ground state.", "The gap in r²SCAN+rVV10 is typically 20 to 30% too narrow, by our tests."], "caution": "Some of these results are doubtful; see the notes after them.", "structure": {"cell": {"a": 13.5, "b": 10.442, "c": 6.806, "beta": 90.48}, "sites": [["Sr", "4e", 0, 0.0982, 0.25], ["Sr", "8f", 0.1221, 0.3704, 0.5381], ["Al", "8f", 0.205, 0.1234, 0.9189], ["As", "8f", 0.116, 0.3245, 0.0245], ["As", "8f", 0.159, 0.0822, 0.5741]], "relaxed_in": "r²SCAN+rVV10", "starting_structure": "a calculated one from the Materials Project", "slab": {"atoms": 108, "thickness_A": 20.4, "surface_cell": {"a": 8.53, "b": 17.06, "gamma": 104.4}}}, "values": {"mean_surface_energy_J_per_m2": 0.77, "ionisation_energy_eV": [3.64, 3.68], "electron_affinity_eV": [2.16, 2.2], "ionisation_energy_hse06_eV": [3.76, 3.8], "electron_affinity_hse06_eV": [1.98, 2.02], "filled_surface_states_above_valence_top_eV": 0.29, "mean_tensile_surface_stress_averaged_over_directions_N_per_m": 0.2, "outer_atoms_move_out_from_slab_middle_A": [{"Sr": 0.01}, {"Sr": -0.01}]}, "ground_state": {"method": "r²SCAN+rVV10", "program": "dft", "energy_above_hull_meV_per_atom": 0, "magnetic_order": "none"}, "notes_on_the_results": {"notes": ["Another cut of this face, which the learned potential puts about as low or lower, wasn't calculated to the end or failed a check."]}, "run_times": {"this_property": ["The learned potential PET-OMat, first guess at the structure, which DFT may not use (18 atoms): 15 s on 4 vCPUs (AMD EPYC).", "The learned potential PET-OMat, screening and relaxations of candidate slabs, 3 runs (at most 128 atoms): from 57 s (1 face) to 7.9 min (14 faces) on 16 vCPUs (Intel Xeon), summing to 10 min.", "r²SCAN+rVV10 relaxation in a fixed cell, 8 runs (cell with vacuum): from 22 s (36 atoms, 6 k-points, 5 steps) to 2.2 min (108 atoms, 4 k-points, 5 steps) on 16 vCPUs, summing to 8.5 min.", "r²SCAN+rVV10 single point, 2 runs: 3 s (36 atoms, 24 k-points) and 4 s (72 atoms, 4 k-points, cell with vacuum) on one H100 GPU.", "r²SCAN+rVV10 single point, 3 runs (18 atoms): from 14 s (3×3×3 k-mesh) to 20 s (36 k-points) on 4 vCPUs, summing to 50 s.", "r²SCAN+rVV10 single point, 17 runs: from 12 s (36 atoms, 4 k-points, cell with vacuum) to 9.2 min (108 atoms, 28 k-points, cell with vacuum) on 16 vCPUs (AMD EPYC), summing to 28 min.", "r²SCAN+rVV10 single point with band energies, 4 runs (cell with vacuum): from 63 s (54 atoms, 9 k-points, bands at 20 k-points) to 8.4 min (108 atoms, 6 k-points, bands at 17 k-points) on 16 vCPUs (AMD EPYC), summing to 14 min.", "r²SCAN+rVV10 single point with band energies, 2 runs (18 atoms, bands at 1 k-point): 16 s (16 k-points) and 19 s (36 k-points) on 4 vCPUs (AMD EPYC).", "HSE06 single point with band energies (18 atoms, 36 k-points, bands at 2 k-points): 33 s on 32 vCPUs (AMD EPYC).", "HSE06 single point, 2 runs (72 atoms, 2 k-points, cell with vacuum): 15 to 29 min each on 32 vCPUs.", "HSE06 single point, 2 runs (36 atoms, 4 k-points, cell with vacuum): 13 to 17 min each on 16 vCPUs (AMD EPYC).", "Together these used 48 vCPU-hours and 7 s of an H100.", "These runs were for 5 cuts of its faces together."]}}